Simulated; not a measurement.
{"formula": "La2GaN3", "space_group": "C2/c", "property": "dielectric response", "method": {"name": "r²SCAN perturbation theory, at 0 K", "program": "dft", "known_error": "In our tests against measurements, in r²SCAN, electronic permittivities of main-group and closed-shell compounds were typically 4% too high (65 crystals), and static ones from 20 to 40 were 16% off (20, mostly measured at room temperature)."}, "notes": ["The indices and the reflectance, at normal incidence, hold well below the gap and above the vibrations, and the polarisability is by Clausius and Mossotti's relation. A single permittivity is a mean over directions, and the single index and the reflectance follow from the mean electronic permittivity. The principal indices are listed lowest first, and the birefringence is their spread.", "Tensors have x along a and y in the plane of a and b, and a Born tensor is that of the atom at its site's listed position, with a row for each direction of the field. An element's sites are numbered in the structure's order.", "The listed frequencies are harmonic, at Γ and transverse, with each degenerate set given once. Stability away from Γ wasn't calculated.", "The remaining notes are on the crystal's structure and ground state.", "The gap in r²SCAN is typically 20 to 30% too narrow, by our tests."], "caution": "Some of these results are doubtful; see the notes after them.", "structure": {"cell": {"a": 5.714, "b": 10.932, "c": 11.993, "beta": 93.48}, "sites": [["La", "8f", 0.2391, 0.1053, 0.4252], ["La", "8f", 0.2395, 0.2068, 0.8491], ["Ga", "8f", 0.2308, 0.4985, 0.3372], ["N", "4e", 0, 0.5982, 0.25], ["N", "4e", 0, 0.9926, 0.25], ["N", "8f", 0.1741, 0.3229, 0.3703], ["N", "8f", 0.2176, 0.1005, 0.0286]], "relaxed_in": "r²SCAN", "starting_structure": "a calculated one from the Materials Project"}, "values": {"static_permittivity": 37.9, "electronic_permittivity": 7.66, "ionic_permittivity": 30.2, "refractive_index": 2.77, "principal_refractive_indices": [2.684, 2.779, 2.839], "birefringence": 0.155, "reflectance_below_the_gap": 0.22, "electronic_polarisability_Å3_per_formula_unit": 15.4, "static_permittivity_tensor": [[37.7, 0, 2.7], [0, 35.2, 0], [2.7, 0, 40.9]], "electronic_permittivity_tensor": [[7.21, 0, 0.05], [0, 8.06, 0], [0.05, 0, 7.72]], "born_charges_e": [{"site": "La1", "mean": 4.09, "tensor": [[3.68, 0.09, -0.05], [0.06, 4.32, -0.19], [-0.1, -0.2, 4.27]]}, {"site": "La2", "mean": 4.23, "tensor": [[3.91, -0.06, 0.13], [-0.06, 4.19, -0.07], [0.13, 0.05, 4.58]]}, {"site": "Ga", "mean": 2.49, "tensor": [[2.43, -0.16, -0.1], [-0.05, 2.58, 0.02], [-0.05, -0.06, 2.47]]}, {"site": "N1", "mean": -3.42, "tensor": [[-3.47, 0, -0.21], [0, -3.17, 0], [-0.25, 0, -3.62]]}, {"site": "N2", "mean": -3.48, "tensor": [[-3.75, 0, 0.23], [0, -3.06, 0], [0.13, 0, -3.62]]}, {"site": "N3", "mean": -3.69, "tensor": [[-3.46, -0.27, -0.08], [-0.13, -3.94, 0.11], [-0.06, 0.11, -3.66]]}, {"site": "N4", "mean": -3.67, "tensor": [[-2.95, -0.02, 0.09], [0.04, -4.03, 0.06], [0.15, -0.01, -4.04]]}], "infrared_active_frequencies_cm-1": [74, 80, 102, 103, 114, 124, 133, 141, 147, 152, 173, 179, 210, 211, 212, 249, 258, 266, 283, 287, 321, 321, 333, 348, 403, 423, 430, 520, 533, 540, 623, 631, 785], "permittivity_that_each_adds": [0.18, 0.01, 1.94, 0.02, 0.46, 1.48, 5.99, 0.17, 1.63, 0.31, 4.06, 3.42, 0.01, 0.03, 0.4, 0.12, 0.0, 2.43, 1.31, 0.0, 2.6, 1.04, 0.43, 0.13, 0.0, 1.05, 0.2, 0.25, 0.26, 0.11, 0.11, 0.02, 0.06], "other_optical_frequencies_cm-1": [62, 88, 93, 105, 106, 110, 123, 129, 137, 147, 149, 157, 163, 183, 192, 201, 209, 219, 238, 262, 276, 287, 313, 340, 342, 362, 382, 417, 447, 456, 514, 514, 569, 582, 613, 791], "highest_polar_longitudinal_frequency_cm-1": 801}, "ground_state": {"method": "r²SCAN", "program": "dft", "energy_above_hull_meV_per_atom": 0, "magnetic_order": "none"}, "notes_on_the_results": {"notes": ["The k-mesh may be coarse for the vibrations. It wasn't refined further, since a small error in their forces would change the static permittivity by under 4%.", "Of the 30.2 that the ions add to the mean permittivity, 5.99 comes from the vibration at 133 cm⁻¹ (kinetic energy 45% Ga, 30% La and 24% N), 4.06 from that at 173 cm⁻¹ (38% La, 36% N and 25% Ga) and 3.42 from that at 179 cm⁻¹ (49% La, 33% N and 18% Ga). The lowest vibration that adds 0.1 or more is at 74 cm⁻¹ (90% La), and adds 0.18. The polar vibrations' mean frequency, weighted by what each adds and taken over inverse squares, is 162 cm⁻¹.", "The lowest optical vibration's kinetic energy is 77% La and 13% Ga, and the highest one's 96% N.", "The structure's symmetry forbids piezoelectricity."]}, "run_times": {"this_property": ["r²SCAN DFPT Γ-point phonons, permittivity and Born charges with their ground state (24 atoms, 48 k-points, further k-points of its own for the field's response): 1.7 min on 16 vCPUs (AMD EPYC)."]}}